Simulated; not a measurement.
{"formula": "PrBO3", "space_group": "Pnma", "property": "elastic stiffness", "method": {"name": "r²SCAN, from the stresses under strains of about 1% with the atoms relaxed, at 0 K", "program": "our DFT code", "known_error": "In our tests of r²SCAN on semiconductors and insulators without moments, the bulk modulus was typically 6% from the measured one (167 crystals), and the shear modulus 4%, mostly too high (57)."}, "notes": ["The constants are the independent ones, in Voigt's notation, with x along a and y in the plane of a and b.", "The first three moduli are a polycrystal's, as Hill's means of Reuss's and Voigt's bounds, and they give the sound speeds and the Debye temperature. The hydrostatic bulk modulus is a single crystal's, in the limit of zero pressure. The minimum conductivity is Cahill's estimate of what vibrations alone would carry in the same solid fully disordered, at high temperature, and isn't the crystal's.", "An elastically stable crystal can still have unstable vibrations.", "With 4f held in the core, any softening from those electrons' order or their response to a strain is left out. In our tests on 19 such crystals of trivalent lanthanides, eight of them elements, the bulk modulus was typically 4% from the measured one.", "The remaining notes are on the crystal's structure and ground state.", "Pr is calculated as trivalent, with its 4f electrons held in the core, so their moment and levels are left out. Its PAW file is pslibrary's, regenerated with an added f projector that was set by agreement with VASP.", "Pr's filled 4f level can really lie above the anions' bands, and narrow the gap greatly.", "The gap in r²SCAN is usually too narrow, unless a real 4f level lies inside it."], "caution": "The crystal's structure or ground state is in some doubt; see the notes after the results.", "values": {"bulk_modulus_GPa": 121, "shear_modulus_GPa": 56.8, "young_modulus_GPa": 147, "poisson_ratio": 0.3, "elastically_stable": true, "elastic_constants_GPa": {"C11": 144, "C12": 63.0, "C13": 96.2, "C22": 273, "C23": 97.8, "C33": 191, "C44": 70.5, "C55": 70.7, "C66": 42.8}, "density_g_per_cm3": 5.51, "hydrostatic_bulk_modulus_GPa": 116, "bulk_modulus_bounds_GPa": [116, 125], "shear_modulus_bounds_GPa": [53.4, 60.2], "universal_anisotropy_index": 0.71, "bulk_over_shear_modulus": 2.12, "young_moduli_along_x_y_z_GPa": [94.9, 221, 114], "linear_compressibilities_along_x_y_z_per_TPa": [4.91, 1.88, 1.8], "longitudinal_sound_speed_km_per_s": 5.97, "transverse_sound_speed_km_per_s": 3.21, "mean_sound_speed_km_per_s": 3.58, "debye_temperature_K": 466, "minimum_lattice_thermal_conductivity_W_per_m_K": 1.3}, "structure": {"cell": {"a": 5.799, "b": 5.074, "c": 8.178}, "sites": [["Pr", "4c", 0.2428, 0.25, 0.0846], ["B", "4c", 0.0837, 0.25, 0.7384], ["O", "4c", 0.0992, 0.25, 0.5717], ["O", "8d", 0.0878, 0.0167, 0.8234]], "relaxed_in": "r²SCAN", "starting_structure": "a calculated one from the Materials Project"}, "ground_state": {"method": "r²SCAN", "program": "our DFT code", "energy_above_hull_meV_per_atom": 0, "magnetic_order_without_4f_moments": "none"}, "notes_on_the_results": {"notes": ["The remaining notes are on the crystal's structure and ground state.", "Only estimates put some other structures of this formula higher, so one may still be lower. They rest on stored DFT results in VASP's r²SCAN, shifted by a fit to the scale of our DFT code's r²SCAN. Only the shift depends on structures that a learned potential relaxed."]}, "run_times": {"this_property": ["Our DFT code, r²SCAN relaxation in a fixed cell for the elastic constants, 7 runs (20 atoms, 90 k-points): from 6 s (1 step) to 17 s (5 steps) on 16 vCPUs (AMD EPYC), summing to 92 s."]}}